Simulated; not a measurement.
{"formula": "InIrSe3", "space_group": "C2/m", "property": "lattice thermal conductivity", "of": {"temperature_K": 600}, "method": {"name": "the phonons' Boltzmann equation with three-phonon, four-phonon and isotope scattering, and wave-like tunnelling between branches, on forces from r²SCAN", "program": "The DFT code, phono3py 4.13 and FourPhonon 1.3, with our own scripts for the force constants", "known_error": "In our test of r²SCAN near 300 K on 44 crystals that are bonded in three dimensions, it lay typically 13% above single crystals' measured values and 50% above polycrystals', and one in ten was off by a factor of 2."}, "notes": ["The crystal is taken as perfectly ordered, and any mixing of its elements on one kind of site, as in a solid solution, would usually lower the conductivity, and greatly if their masses differ widely.", "The conductivity is a mean over directions, for the perfect lattice as it is at 0 K, whether or not that survives to this temperature.", "The force constants were fitted to the forces in 142 randomly displaced supercells, with Born charges found by perturbation theory with r²SCAN.", "The strongest bonds set the cubic forces' share, which says little of a loosely held atom.", "The carriers' medians are weighted by the heat that each mode carries, and that of the free path needn't be the product of the other two. These medians follow whichever modes still carry the heat, so more scattering can raise them.", "The carriers' speed along a direction is only its part that way, and the figures that name no direction are of the mean.", "Branches are counted from the lowest at each wavevector.", "The phonons' mesh has 990 wavevectors, and a listed mode's share of the heat is that of all its equivalent wavevectors together. The modes nearest Γ also stand for the longer waves that the mesh misses, so their shares, and those of the lowest frequencies, depend on the mesh.", "Tunnelling between branches is in the conductivity, and is left out of the shares of the heat and of the medians.", "An element's sites are numbered in the order in which the structure lists them.", "Wavevectors q are in the reciprocal axes of the conventional cell.", "The values leave out spin–orbit coupling."], "structure": {"cell": {"a": 6.688, "b": 11.527, "c": 6.547, "beta": 113.22}, "sites": [["In", "4i", 0.137, 0, 0.3041], ["Ir", "4g", 0, 0.331, 0], ["Se", "4i", 0.2828, 0, 0.7694], ["Se", "8j", 0.2136, 0.303, 0.7634]], "relaxed_in": "r²SCAN", "starting_structure": "a calculated one from the Alexandria database"}, "values": {"conductivity_W_per_m_K": 3.8, "conductivity_by_axis_W_per_m_K": {"a": 5.2, "b": 4.3, "c": 2.5}, "principal_conductivities_W_per_m_K": [2.1, 4.3, 5.2], "isotopically_pure_conductivity_W_per_m_K": 3.9, "conductivity_in_100_nm_grains_W_per_m_K": 2.3, "conductivity_by_axis_within_one_100_nm_grain_W_per_m_K": {"a": 3.0, "b": 2.6, "c": 1.4}, "frequency_below_which_heat_is_carried_in_100_nm_grains_cm-1": {"50%": 44, "90%": 101}, "percent_of_heat_by_the_lowest_three_branches_in_100_nm_grains": 69, "lattice_thermal_diffusivity_mm2_per_s": 2.2, "isochoric_heat_capacity_MJ_per_m3_K": 1.76, "heat_carriers": {"median_free_path_nm": 59, "median_speed_km_per_s": 2.1, "median_lifetime_ps": 26, "percent_of_heat_capacity_that_carries_half_the_heat": 0.72}, "heat_carriers_along_the_best_direction": {"median_speed_km_per_s": 1.7, "median_lifetime_ps": 27, "percent_of_heat_capacity_that_carries_half_the_heat": 0.42}, "heat_carriers_along_the_worst_direction": {"median_speed_km_per_s": 1.1, "median_lifetime_ps": 28, "percent_of_heat_capacity_that_carries_half_the_heat": 0.33}, "frequency_below_which_heat_is_carried_cm-1": {"50%": 33, "90%": 83}, "percent_of_heat_by_frequency_cm-1": {"0 to 20": 21, "20 to 40": 42, "40 to 60": 18, "60 to 80": 8, "80 to 100": 5, "100 to 120": 2, "over 120": 4}, "percent_of_heat_by_branch": {"1": 24, "2": 33, "3": 24, "4": 3, "5": 3, "6": 3, "7 to 30": 10}, "modes_that_carry_the_most_heat": [{"branch": 3, "at": "q = (1/9, 0, −1/11)", "equivalent_wavevectors": 2, "frequency_cm-1": 25, "speed_km_per_s": 4.2, "lifetime_ps": 85, "percent_of_heat": 2.7}, {"branch": 3, "at": "q = (1/9, 0, 0)", "equivalent_wavevectors": 2, "frequency_cm-1": 26, "speed_km_per_s": 4.2, "lifetime_ps": 76, "percent_of_heat": 2.5}, {"branch": 3, "at": "q = (1/9, 1/5, −1/11)", "equivalent_wavevectors": 4, "frequency_cm-1": 35, "speed_km_per_s": 4.1, "lifetime_ps": 44, "percent_of_heat": 2.3}, {"branch": 3, "at": "q = (0, 1/5, 0)", "equivalent_wavevectors": 2, "frequency_cm-1": 25, "speed_km_per_s": 4.2, "lifetime_ps": 64, "percent_of_heat": 2.2}, {"branch": 2, "at": "q = (0, 1/5, 0)", "equivalent_wavevectors": 2, "frequency_cm-1": 13, "speed_km_per_s": 2.2, "lifetime_ps": 200, "percent_of_heat": 1.9}, {"branch": 2, "at": "q = (0, 0, 1/11)", "equivalent_wavevectors": 2, "frequency_cm-1": 9, "speed_km_per_s": 2.1, "lifetime_ps": 290, "percent_of_heat": 1.9}, {"branch": 2, "at": "q = (1/9, 1/5, 0)", "equivalent_wavevectors": 4, "frequency_cm-1": 20, "speed_km_per_s": 2.3, "lifetime_ps": 110, "percent_of_heat": 1.8}, {"branch": 3, "at": "q = (1/9, 1/5, 0)", "equivalent_wavevectors": 4, "frequency_cm-1": 33, "speed_km_per_s": 4.0, "lifetime_ps": 35, "percent_of_heat": 1.8}], "heat_capacity_weighted_anharmonic_linewidth_percent_of_frequency": 2.2, "cubic_forces_at_classical_thermal_displacements_percent_of_harmonic": 22, "four_phonon_percent_of_heat_carrying_phonons_scattering": 12, "tunnelling_percent_of_conductivity": 4}, "ground_state": {"method": "r²SCAN", "program": "dft", "energy_above_hull_meV_per_atom": 39, "magnetic_order": "none"}, "notes_on_the_results": {"notes": ["The direction of the lowest principal value lies along the normal to a and b.", "The conductivity would be 14% higher without four-phonon scattering, and 1% lower in the relaxation-time approximation.", "Our own correction for the longest sound waves, which phono3py's mesh samples poorly, gives 13% of the conductivity.", "The grains' walls are taken to scatter every phonon. The conductivity in grains includes 0.14 W/(m K) of tunnelling, which was calculated again with the walls' scattering added to the modes' widths. The values by axis within one grain include tunnelling.", "Tunnelling isn't calculated again for the mean values without four-phonon scattering and with one isotope of each element, but is held at 0.14 W/(m K).", "By the fitted force constants, the lowest optical mode at Γ is 59 cm⁻¹, with 78% of its kinetic energy on In and 22% on Se (18% on Se1); and the lowest mode of the waves that double the cell, at q = (0, 0, 1/2), is 24 cm⁻¹, moving the atoms mostly along b, with 43% of its kinetic energy on Se (32% on Se2 and 11% on Se1), 35% on Ir and 23% on In. Under 40 cm⁻¹ the fit can be off by tens of cm⁻¹, and can hide a weak instability. A mode can be low because its atoms are heavy, so these shares needn't show which atom is held most loosely.", "A separate calculation of its harmonic spectrum, by frozen waves, found no imaginary mode at its own wavevectors.", "The remaining notes are on the crystal's structure and ground state.", "At its size, the gap in r²SCAN is typically 20 to 40% too narrow, by our tests, and can be under half the real one."]}, "run_times": {"this_property": ["Drawing of randomly displaced supercells: 1 s on 4 vCPUs (Intel Xeon).", "r²SCAN single point, 100 runs: from 7 s (40 atoms, 2×2×2 k-mesh) to 48 s (30 atoms, 36 k-points) on 16 vCPUs, summing to 29 min.", "r²SCAN single point, 46 runs: from 40 s (30 atoms, 2×2×2 k-mesh) to 91 s (50 atoms, 4 k-points) on 4 vCPUs (Intel Xeon), summing to 44 min.", "r²SCAN DFPT permittivity and Born charges with their ground state (10 atoms, 5×5×5 k-mesh, 7×7×7 k-mesh for the density and further k-points of its own for the field's response): 92 s on 16 vCPUs (AMD EPYC).", "phono3py and FourPhonon, phonon Boltzmann transport with three-phonon scattering and randomly sampled four-phonon processes, after a fit of force constants to given forces (10 atoms, 990 three-phonon q-points): 5.4 min on 16 vCPUs (AMD EPYC).", "Together these used 12 vCPU-hours."]}}